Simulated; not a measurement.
{"formula": "Y3Zr3Rh9Si2", "space_group": "P-62m", "property": "optical response and colour of a metal", "method": {"name": "r²SCAN", "program": "dft", "known_error": "In our tests on 21 metals, its reflectance near 633 nm missed the measured one by 4 percentage points in the median, but by 19 to 28 in copper, TiN and AuAl₂, and in an earlier test by 38 in VN."}, "notes": ["The spectrum is that of independent particles, without local fields or spin–orbit coupling. The free electrons' damping isn't calculated, but taken as 0.1 eV. The transitions between bands are smeared by 0.1 eV, and their lifetimes, which would smooth peaks and dips, are left out.", "A reflectance is a flat surface's at normal incidence, and the colour is that of its mirror reflection in daylight. They and ε are means over polarisations. The film is free-standing and has that mean ε, and the sunlight is AM1.5G. The sphere is far smaller than the wavelength, and a value for a range is a mean over photon energy.", "The lowest plasmon is taken as the first energy at which ε₁ rises through zero with an ε₂ under 2, or under 5 if that zero is sharp. The strongest peak of energy loss can lie far higher. Over 8 eV ε₁ often grazes zero, so the plasmon can be many eV wide, and another zero could have counted. Its energy hasn't been tested against measurement."], "structure": {"cell": {"a": 9.844, "c": 3.499}, "sites": [["Y", "3f", 0.4111, 0, 0], ["Zr", "3f", 0.7708, 0, 0], ["Rh", "3g", 0.1638, 0, 0.5], ["Rh", "6k", 0.1867, 0.705, 0.5], ["Si", "2c", "1/3", "2/3", 0]], "relaxed_in": "r²SCAN", "starting_structure": "a guess, made by putting other elements into another crystal's structure, and relaxing or resizing it with learned potentials"}, "values": {"unscreened_plasma_energy_of_free_electrons_eV": 3.15, "least_unscreened_plasma_energy_over_polarisations_eV": 1.72, "polarisation_of_plasmon_and_onset": "along c", "lowest_plasmon_eV": 12.73, "interband_onset_eV": null, "reflectance_percent": {"450 nm": 45, "550 nm": 49, "633 nm": 55, "650 nm": 56}, "permittivity_at_633_nm": {"ε1": -0.94, "ε2": 19}, "interband_ε2": {"0.5 eV": 64, "0.75 eV": 41, "1 eV": 31, "1.25 eV": 27, "1.5 eV": 26, "2 eV": 18, "3 eV": 15, "5 eV": 11}, "plasmonic_quality_−ε1/ε2_at_633_nm": 0.05, "colour_CIELAB": {"L*": 76, "a*": 2, "b*": 4, "C*": 5}, "sunlight_absorbed_by_an_opaque_piece_percent": 44, "daylight_through_a_10_nm_film_percent": 27, "width_of_hyperbolic_range_eV": 0.0, "absorption_of_a_small_sphere_in_water_um2_per_um3": {"400 to 700 nm": 14, "700 to 1350 nm": 4.9}, "mean_interband_ε2_from_800_to_2500_nm": 36}, "ground_state": {"method": "r²SCAN", "program": "dft", "energy_above_hull_meV_per_atom": 0, "magnetic_order": "none"}, "notes_on_the_results": {"notes": ["The free electrons' plasma energy is 3.15 eV (1.7 across c and 4.9 along c). The plasmon is given for light polarised along c, where the crystal conducts best. That polarisation's ε₁ first rises through zero at 1.37 eV, but with an ε₂ of 22 that is too damped to count as a plasmon. The lowest zero that is sharp, or has little loss, is the plasmon at 12.73 eV.", "For light polarised along c, the ε₂ of the transitions between bands is already over 1 at 0.3 eV, the lowest energy that is looked at, so no onset is given. A clear window, in which it stays under 1 just above the plasmon, is looked for only where the plasmon lies under 5 eV.", "At 633 nm, by axis, ε is 2.8 + 19i across c and −8.4 + 19i along c. Depending on the polarisation, it reflects 50% across c and 63% along c, a contrast of 12 points by the unrounded values.", "The absorption of a small sphere of it in water has no strong, clear peak between 0.5 and 5 eV, but rises to 49 μm² per μm³ by 5 eV. The sphere's plasmon needs ε₁ near −3.5 and a small ε₂.", "From 1.52 eV to 2.63 eV, ε₁ is negative for one polarisation and positive for another, and that is the widest of several such stretches. But to count as hyperbolic it has to be larger in size than ε₂ in both, and no such range is 0.05 eV wide. Within that stretch it comes nearest at 2.17 eV, where ε is 4.2 + 17i across c and −3.8 + 15i along c."]}, "run_times": {"this_property": ["r²SCAN single point with independent-particle optics (17 atoms, 325 k-points, 281 bands, k·p interpolation between the k-points): 4.9 min on 4 vCPUs (AMD EPYC)."]}}